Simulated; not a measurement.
{"material": "amorphous C₇₂H₂₈ at 2.044 g/cm³", "nominal_atomic_percent": {"C": 72.0, "H": 28.0}, "how_its_cells_were_made": "Learned potentials (NEPs) cooled 6 melts of about 121 atoms (starting temperature 4000 K) at 35 to 560 K/ps, at the stated density. Of several coolings of each, the amorphous one of lowest energy was annealed by the learned potential PET-MAD. The amorphous ones were 5 from NEP89. VASP, in r²SCAN+rVV10 without spin, then relaxed each glass's atoms at 0 K. Springs hindered gas molecules from forming while it was hot. The density is an input. So fast a quench leaves far more dangling bonds than a real film has, and the composition may really crystallise or unmix.", "remarks": ["Some of these results are doubtful; see the notes after them."], "cell": "Number 3 of 5. One cell's values scatter about the glass's.", "atoms_in_the_cell": {"C": 87, "H": 34}, "structure": {"method": "A learned potential's quench, last relaxed in r²SCAN+rVV10 by our DFT code.", "cubic_cell_side_angstrom": 9.571, "positions_angstrom": {"C": [[6.92, 6.42, 1.04], [9.49, 8.94, 4.43], [8.8, 1.56, 5.06], [4.33, 0.72, 0.49], [2.15, 1.48, 4.89], [9.13, 4.2, 8.45], [8.72, 3.1, 3.07], [3.35, 3.22, 9.31], [1.93, 5.9, 4.1], [8.75, 0.21, 5.42], [1.4, 8.92, 4.84], [2.79, 6.05, 5.36], [6.58, 7.88, 7.65], [0.99, 3.33, 1.36], [8.11, 6.94, 6.12], [2.63, 5.54, 2.79], [2.21, 9.31, 9.2], [4.62, 3.1, 0.25], [3.32, 5.76, 0.31], [6.76, 4.08, 0.53], [3.32, 6.79, 7.53], [3.08, 3.24, 3.88], [5.07, 1.33, 6.59], [4.18, 5.8, 5.62], [5.38, 0.35, 5.75], [7.46, 3.64, 3.59], [2.76, 2.08, 8.77], [6.84, 6.18, 6.13], [7.51, 4.82, 4.22], [0.04, 8.82, 0.74], [9.41, 3.71, 6.08], [4.54, 6.36, 6.91], [7.65, 8.36, 2.71], [8.79, 2.48, 6.19], [7.73, 7.56, 1.42], [2.72, 6.25, 1.65], [9.06, 8.68, 3.16], [7.34, 2.83, 0.0], [1.6, 0.82, 7.06], [0.76, 0.13, 9.41], [3.03, 6.94, 8.95], [2.31, 6.62, 6.55], [2.68, 7.77, 1.55], [1.23, 9.38, 8.04], [5.67, 6.7, 0.5], [2.61, 4.49, 9.3], [3.1, 2.13, 3.01], [5.59, 2.71, 6.59], [4.75, 8.98, 1.04], [9.16, 1.95, 3.72], [6.3, 2.71, 3.43], [8.18, 9.42, 6.67], [0.46, 8.74, 2.08], [6.25, 8.77, 8.69], [1.7, 0.52, 5.72], [0.08, 4.48, 7.2], [2.56, 2.79, 5.16], [4.72, 5.05, 3.43], [8.33, 2.11, 7.48], [1.32, 4.24, 0.41], [3.82, 8.63, 3.56], [8.54, 7.99, 0.44], [3.52, 4.46, 3.22], [4.09, 8.22, 2.12], [5.92, 6.7, 7.06], [6.9, 0.5, 8.72], [6.5, 5.38, 5.07], [2.56, 7.97, 0.09], [0.11, 5.02, 0.03], [8.33, 3.03, 8.56], [3.13, 0.85, 9.38], [2.37, 9.13, 3.61], [5.49, 8.19, 0.22], [1.78, 8.57, 2.39], [2.47, 1.06, 3.61], [7.71, 8.14, 6.86], [2.56, 3.06, 6.53], [2.14, 2.07, 7.47], [9.34, 3.67, 1.96], [7.78, 0.82, 7.65], [5.16, 5.26, 4.77], [7.47, 5.15, 1.03], [8.89, 4.97, 1.34], [5.38, 4.29, 0.4], [6.58, 1.64, 0.01], [4.82, 5.59, 0.36], [5.21, 1.81, 0.4]], "H": [[1.28, 6.76, 3.96], [1.28, 6.88, 6.73], [3.52, 2.19, 2.02], [1.6, 7.99, 5.34], [4.85, 3.41, 6.21], [2.37, 4.77, 8.27], [1.25, 5.05, 4.24], [3.06, 3.94, 6.89], [4.5, 9.4, 3.89], [9.27, 5.79, 1.96], [8.9, 6.44, 6.67], [0.77, 5.29, 7.11], [0.27, 3.99, 5.14], [0.23, 1.3, 3.15], [5.56, 2.77, 4.22], [8.46, 7.6, 9.01], [0.61, 1.19, 0.04], [6.65, 1.69, 3.35], [3.96, 7.75, 4.2], [8.48, 5.32, 4.24], [7.11, 7.81, 3.49], [4.36, 1.08, 7.37], [4.71, 7.33, 2.2], [6.11, 0.47, 4.97], [1.6, 2.51, 1.7], [6.47, 2.83, 5.98], [5.82, 3.06, 7.6], [0.33, 6.04, 9.28], [7.07, 9.27, 2.51], [0.94, 8.42, 7.65], [8.5, 7.14, 5.12], [5.78, 2.94, 2.5], [4.94, 8.94, 5.88], [5.13, 5.73, 2.7]]}}, "density": {"method": "It's an input.", "g_per_cm3": 2.04}, "pressure": {"method": "The static pressure at that density, in r²SCAN+rVV10 by our DFT code.", "known_error": "It was within 1.5 GPa of VASP's in 19 films. It depends on the quench, and isn't a prediction of a deposited film's stress.", "gpa": 7.4}, "thermal_conductivity": {"method": "Calculated by the harmonic theory of Allen and Feldman, in r²SCAN+rVV10 without spin, by our plane-wave PAW DFT code. That relaxed the cell's atoms again at its volume, to 0.003 eV/Å, and found its force constants by perturbation theory, at 500 eV and the k-point (¼, ¼, ¼). They were interpolated to 4×4×4 wavevectors. The long-ranged forces of the Born charges are left out in this cell, where the filled and empty levels at that k-point, which may be a defect's, lie within 0.5 eV, and the levels there are smeared by 0.05 eV. A mode's diffusivity sums its couplings to the others by the heat flux, and we gave that sum's delta function a Gaussian's standard deviation of 2.7 meV, which is four spacings of the lower half of the modes. The modes have Bose–Einstein statistics, and the structure is frozen at every temperature. Anharmonicity, the long free paths of sound waves, any electrons' heat and a film's interfaces are left out.", "known_error": "It failed its check, and can read far too low. For 17 films of silicon nitride, silicon and carbon at room temperature, it gave a median 0.7 of the measured value, and 0.4 to 1.0 for eight in ten. It told them apart no better than one constant does. Hydrogenated silicon came out at a third of the measured value, and a bulk diamond-like carbon at under a tenth. Three carbon films read 0.8 to 1.5 at room temperature, and 0.4 to 0.9 at 100 K.", "at_300_k_w_per_m_k": 1.2, "along_x_y_and_z_at_300_k_w_per_m_k": [0.967, 1.4, 1.24], "by_temperature_w_per_m_k": {"100 K": 0.354, "150 K": 0.597, "200 K": 0.827, "250 K": 1.03, "300 K": 1.2, "400 K": 1.47, "500 K": 1.65, "600 K": 1.77}}, "notes_on_the_results": {"remarks": ["1 of the 6 melts ended with crystallites or stacked layers, and is left out.", "The cells together hold free molecules, which a real film might lose: 1 C3H6."]}, "run_times": ["r²SCAN+rVV10 relaxation, perturbation theory and Allen–Feldman sums in our DFT code (121 atoms): 300 s on 16 vCPUs (AMD EPYC)."]}